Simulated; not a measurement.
{"formula": "Ba2Sr4Bi3F2", "space_group": "I4/mmm", "property": "Bader charges", "method": {"name": "r²SCAN+rVV10, with Bader's analysis of the density", "program": "our DFT code", "known_error": "In our tests on over 100 crystals, our DFT code's and VASP's mean charges of an element differed by 0.01 e in the median, and by about 0.3 e at most, in perchlorates, where our DFT code's match a calculation with all the electrons."}, "notes": ["Sites are numbered by element in the order of the structure's list, and are given only where an element's atoms differ by 0.05 e or more.", "A Bader charge is not an oxidation state: in a salt it's usually smaller, and in an alloy it also counts how the atoms share the space.", "Our own script averages the atoms' charges, and gives any maximum of the density on a bond between two like atoms of a non-metal or metalloid to those atoms.", "Electrons between the atoms, as in an electride, count as an atom's unless the density has a maximum there.", "The values leave out spin–orbit coupling."], "caution": "The crystal's structure or ground state is in some doubt; see the notes after the results.", "values": {"mean_charges_e": {"Ba": 1.19, "Sr": 1.39, "Bi": -2.04, "F": -0.91}, "charges_of_unlike_sites_e": {"Bi1": -2.09, "Bi2": -2.02}, "mean_basin_volumes_Å3": {"Ba": 33.7, "Sr": 20.5, "Bi": 59.9, "F": 16.7}}, "structure": {"cell": {"a": 5.139, "c": 27.444}, "sites": [["Ba", "4e", 0, 0, 0.299], ["Sr", "8g", 0, 0.5, 0.0809], ["Bi", "2a", 0, 0, 0], ["Bi", "4e", 0, 0, 0.1674], ["F", "4e", 0, 0, 0.4094]], "relaxed_in": "r²SCAN+rVV10", "starting_structure": "a calculated one from the Alexandria database"}, "ground_state": {"method": "r²SCAN+rVV10", "program": "our DFT code", "energy_above_hull_meV_per_atom": 62, "magnetic_order": "ferromagnetic", "kind_of_order_is_decided_in_this_method": false}, "notes_on_the_results": {"notes": ["The remaining notes are on the crystal's structure and ground state.", "The magnetic order is undecided, since no order with opposed spins was tried. DFT often gives a metal weak moments that the real one lacks, so this one's may not be real."]}, "run_times": {"this_property": ["Our DFT code, r²SCAN+rVV10 single point with Bader charges (11 atoms, 256 k-points, spin-polarised): 44 s on 16 vCPUs (AMD EPYC)."]}}